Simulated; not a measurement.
{"formula": "Lu(CH3ON)2(HCO2)3", "space_group": "C2", "property": "band gap", "method": {"name": "HSE06, without phonons or spin–orbit coupling, but for the values that name the coupling", "program": "dft"}, "notes": ["HSE06's band edges were sought on its k-mesh, at points where the ground state's bands lie at or near their edges, and where its own levels pointed to a narrower gap. So a place that symmetry doesn't fix is usually taken from those bands, and is only rough.", "Coordinates of k are in the reciprocal axes of the conventional cell.", "The remaining notes are on the crystal's structure and ground state.", "Another structure of this formula may hold other molecules, as an isomer does, and then isn't a form of the same compound."], "caution": "The crystal's structure or ground state is in some doubt; see the notes after the results.", "structure": {"cell": {"a": 11.142, "b": 7.02, "c": 6.472, "beta": 108.87}, "sites": [["N", "4c", 0.151, 0, 0.9665], ["H", "2a", 0, 0.3938, 0], ["H", "4c", 0.0089, 0.0236, 0.6787], ["H", "4c", 0.1245, 0.8623, 0.9706], ["H", "4c", 0.1867, 0.8456, 0.3822], ["H", "4c", 0.2208, 0.0586, 0.094], ["Lu", "2b", 0, 0.4818, 0.5], ["C", "2a", 0, 0.5492, 0], ["C", "4c", 0.0873, 0.1008, 0.7954], ["C", "4c", 0.2378, 0.7782, 0.5399], ["O", "4c", 0.0037, 0.6335, 0.83], ["O", "4c", 0.111, 0.2695, 0.7627], ["O", "4c", 0.1478, 0.3156, 0.3708], ["O", "4c", 0.1743, 0.6672, 0.6187]], "relaxed_in": "r²SCAN", "starting_structure": "a measured one from the Crystallography Open Database"}, "values": {"band_gap_eV": 6.38, "gap_type": "indirect", "valence_top_at": "zone-boundary point k = (1, 0, −0.5)", "conduction_bottom_at": "near k = (0.02, 0.52, 0.49)", "least_direct_gap_eV": 6.46, "least_direct_gap_at": "near k = (0.02, 0.52, 0.49)", "band_gap_with_spin_orbit_eV": 6.37}, "ground_state": {"method": "r²SCAN", "program": "dft", "energy_above_hull_meV_per_atom": 119, "band_gap_eV": 5.06, "magnetic_order": "none"}, "notes_on_the_results": {"notes": ["The gap with spin–orbit coupling is HSE06's, less the 0.01 eV that the coupling takes from the gap in r²SCAN on this structure.", "The remaining notes are on the crystal's structure and ground state.", "Another structure of this formula, a measured one (COD 4512642) in space group C222_1, lies 7 meV per atom below the crystal."], "on_the_method": {"known_error": "In our tests on 19 crystals other than halides to which it gave over 6 eV, HSE06 missed the measured gap, mostly an edge of absorption, by 0.65 eV on average, and was usually too narrow."}}, "run_times": {"this_property": ["HSE06 single point with band energies (25 atoms, 3×3×3 k-mesh, bands at 7 k-points): 24 s on 16 vCPUs (AMD EPYC).", "r²SCAN+SOC single point with band energies (25 atoms, 48 k-points, with a search for the band edges over many further k-points): 40 s on 16 vCPUs (AMD EPYC).", "Together these used 17 vCPU-minutes.", "Of these, the runs added for a study of the band edges with spin–orbit coupling (methods run: r²SCAN+SOC) used 11 vCPU-minutes.", "A calculation may also rest on runs that weren't added for it."]}}